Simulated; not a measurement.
{"defect": "a vacancy of O", "passivant": "2 F", "place": "0.1 Å into the amorphous Al₂O₃ from interface 1, the upper cation-terminated (001) face of GaAs under Al₂O₃", "stack": "Al₂O₃ on Ga-terminated GaAs(001)", "series": ["the passivants of one O vacancy (at O107, a vacancy of O) in a stack of Al₂O₃ on Ga-terminated GaAs(001), by the passivant"], "model": "The clean cell has 257 atoms and is 11.3 × 11.3 Å in the plane. It repeats 18 Å of GaAs and 13 Å of amorphous Al₂O₃, with no vacuum. The cell is a periodic stack of 18 Å of GaAs(001), at its own r²SCAN lattice in the plane, and 13 Å of amorphous Al₂O₃, of about 3.2 g/cm³. The channel's two faces have 31 Ga–O and 2 Ga–H bonds. The film has just enough oxygen to close every shell. The learned potentials NEP89 and PET-MAD melted the film and cooled it over about 140 ps, with restraints that kept the faces' chosen bonds, the layers and a small dipole, and kept it from crystallising. It was chosen from several such quenches for a clean gap and a weak field in the channel, in r²SCAN. r²SCAN made and undid 24 defects in it, to let it settle, and relaxed its atoms and its period. A real interface has many local structures, and this is only one model.", "method": "Plane-wave PAW DFT in our DFT code, with waves that fade out about a cutoff of 510 eV and end at 561, the one k-point (¼, ¼, ¼) and 0.01 eV of Gaussian smearing. The meta-GGA r²SCAN and the screened hybrid HSE06 each relaxed all the atoms, at a fixed lattice. The learned potential PET-MAD, which knows no charge, relaxed 56 starts of the bare defect and 60 with the passivant, and proposed their forms. Rough neutral single points, and then the relaxed states' orbitals, suggested which charges could be stable with the Fermi level between about -1.6 and 2.7 eV on HSE06's scale below. No charge past ±4 was tried, nor past ±2 in a cell that differs from the clean one only by an O atom or an added H. r²SCAN relaxed the likeliest forms, and any that were built by rule, with the charge +2, +1, 0, −1 or −2 when bare and 0 with the passivant. In each charge that the bare defect or the passivated one held, it also relaxed any new form among the lowest two that another learned potential found from those forms and 32 or more distortions. For the bare and the passivated defect that search had two rounds, whose starts and forms are counted together, repeats included. The second had more and other distortions, and handed up to twice as many forms to r²SCAN. HSE06 relaxed the lowest of them, and further starts. Each charge's lowest state was then solved again with a free spin and a search for lower electronic states. A charge counts only if it stays at the defect, and its periodic images are removed by this study's own solution of Komsa and Pasquarello's model for layered dielectrics. The single points are only of the charges that HSE06 holds. So small a cell can't show a shallow level. A layer's band edges are calculated apart, in the same functional on a k-mesh, and lined up by the potential at its inner atoms. They are the bulk material's, and lack a thin layer's confinement, though a monolayer's are those of the lone sheet. A crystal's have r²SCAN's shift from spin–orbit coupling, which nothing else has, and a glass's lie in the tails of its bands. No energy has vibrations or temperature.", "known_errors": "Against 10 measured activation energies of H₂'s reaction with dangling bonds and of the H's loss, with zero-point terms, HSE06 was 0.35 eV off on average (16% of their size). That missed our marks, but beat predicting no change between like cases. The others' mean misses were: HISS 0.36 eV (17%), r²SCAN 0.39 eV (18%). At the Si and Ge of a channel, its barriers counted from H₂ in the gas were on average 0.33 eV too low (21%), and its energies to free an H atom 0.48 eV too high (18%). Some of the measured barriers count from H₂ dissolved in the oxide, which could move that first error by 0.1 eV (6%) either way. Those are all in Si, SiGe, SiC or SiO₂, and no other material's, passivant's or step's energy was checked. r²SCAN's anharmonic X–H stretches were on average 2.6% from 12 measured ones, some of them on free surfaces. That failed our check, as it did no better between like cases than predicting no change. Against 10 measured levels of dangling bonds at Si and SiC under SiO₂, HSE06 was 0.58 eV off on average (28% of the gap). That failed our check, as it did no better between like cases than predicting no change. On Si its +1/0 levels were on average 0.31 eV too low (28%), and its 0/−1 levels 0.13 eV too high (12%). On SiC those of a C adatom over a second-layer C, which may not be the measured centre, were 2.01 eV too high (62%). Against 46 measured levels of main-group defects in bulk crystals, placed in the middle of such stacks' channels, HSE06 gave a value for 43, and was 0.13 eV off on average (7% of the gap). That missed our marks, but beat predicting no change between like cases. Against 24 measured levels of transition metals placed likewise, HSE06 was 0.18 eV off on average (13% of the gap). That passed our check. Against 9 measured levels in insulators, which are less surely assigned, HSE06 gave a value for 7, and was 0.54 eV off on average (8% of the insulator's calculated gap), mostly too low. That missed our marks, but beat predicting no change between like cases. Against 36 measured valence offsets at insulators, HSE06 was 0.73 eV off on average (36% of their size), mostly too low. That missed our marks, but beat predicting no change between like cases. HSE06's isotropic hyperfine couplings were a median of 22% from 9 measured ones. That missed our marks, but beat predicting no change between like cases. This stack's HSE06 barrier for holes from GaAs into amorphous Al₂O₃, as a mean over its interfaces, is 0.04 eV (1%) under the median of 3 laboratories' measurements, which span 0.7 eV. This stack's HSE06 barrier for electrons from the valence edge of GaAs into amorphous Al₂O₃, as a mean over its interfaces, is 0.83 eV (24%) under the median of 2 laboratories' measurements. A 4×4 k-mesh moved r²SCAN's formation energies of seven defects by up to 0.03 eV (about 1%) in a stack on Si that is 12 Å wide, and a Si vacancy's by 0.18 eV (about 5%) in one of 11 Å. The search for forms had one round unless the method says two, and it can miss a lower one, above all in a glass. After one round, a harder search put some charge over 0.1 eV lower in r²SCAN in 18 of 70 random defects, by 0.55 eV on average (19% of those formation energies) and up to 1.3. After two, a third round did so in 8 of 50 others, by 0.47 eV on average (23% of those formation energies) and up to 1.0. A state with fewer than two unpaired electrons had our DFT code's light search for lower electronic states, and its standard one lowered none of 180 such states. In 139 defects, VASP's r²SCAN levels on the same structures differed by 0.02 eV on average (0.8% of the first layer's HSE06 gap). In 73 cases drawn at random, a wider search from another seed found a passivated form over 0.1 eV lower in r²SCAN for 21, by up to 3.44 eV (74% of its binding energy). In 69 cases, VASP's r²SCAN binding energy on the same structures differed by 0.03 eV on average (0.5%).", "notes": ["The lone interstitial: In HSE06's charge −1 it brings the new bonds O130–Al252, Al133–O225, Al145–F258, O164–Al212 and Al257–F258.", "Bare: In HSE06 these atoms have left their sites in the clean stack, by up to 1.9 Å: in charge +2, Ga100, Al175 and Al201. The energies and levels of such a charge include that rearrangement.", "Bare: In charge 0 the atoms ended in different forms in HSE06 and r²SCAN, so part of their difference is one of structure.", "Bare: In HSE06's charge +2, +1 and 0 the stack has rebonded well beyond the defect, and an atom over 5 Å away has moved by over 1 Å. Its energy and levels include that rearrangement.", "Bare: No vacancy was annealed. An ionic glass can close up around an ionised one, so charge +2 may reach lower forms, which would raise its levels. In two bulk cells of amorphous IGZO, anneals gained 0.5 to 0.9 eV, though much of that may have been the glass's own ageing.", "Bare: The defect may have further levels in its own layer's wider gap, since a charge whose orbital lies in the bands of GaAs can't be kept on it here.", "Bare: A level within about 1 eV of an edge of amorphous Al₂O₃ may be that of a carrier which the glass traps by itself, beside the defect.", "Bare: At a level outside the gap of GaAs, one of the two charges would in time give its carrier to those bands. It stays at the defect here, since this thin cell's gap is wider or its own atoms hold it.", "With the passivant: No other charge was run, as no form had an orbital at the defect that could take one in that range. This cell can't show a shallow level.", "With the passivant: The defect may have further levels in its own layer's wider gap, since a charge whose orbital lies in the bands of GaAs can't be kept on it here."], "conventions": "Edges, levels and orbitals count from each functional's own valence edge of GaAs, where that layer comes nearest to the bare defect, though a lone interstitial inside that layer counts from the edge at its own place. A built-in field makes that edge vary with depth, which moves any energy that changes the charge. A binding energy is what it takes to remove the passivant, and a reaction energy is negative where passivation gives energy off. An energy at an edge or at mid-gap has the Fermi level there in GaAs, and each defect in its lowest held charge. Atoms keep their numbers in the clean stack, added ones follow those, and z runs across the layers. Each near atom is at its periodic image nearest the defect, so a bond may cross the cell's edge. An IAO charge is an atom's charge in our DFT code's intrinsic atomic orbitals.", "band_edges_eV": {"HSE06": {"GaAs": {"valence": 0.0, "conduction": 1.25}, "amorphous Al₂O₃": {"valence": -2.76, "conduction": 2.67}}, "HISS": {"GaAs": {"valence": 0.0, "conduction": 1.62}, "amorphous Al₂O₃": {"valence": -3.27, "conduction": 3.24}}, "TASK": {"GaAs": {"valence": 0.0, "conduction": 1.56}, "amorphous Al₂O₃": {"valence": -2.35, "conduction": 3.77}}, "r²SCAN": {"GaAs": {"valence": 0.0, "conduction": 0.85}, "amorphous Al₂O₃": {"valence": -2.14, "conduction": 2.23}}, "G₀W₀ from HSE06, in the bulk crystal, on HSE06's scale, with no like correction to the defect's levels": {"known_error": "G₀W₀'s edges aren't shown to be better than the hybrids'. It has no vertex terms or vibrations, its gap of Si is 1.41 eV, or 26% over the 1.12 measured at room temperature, and a start from r²SCAN made seven crystals' gaps 6 to 15% narrower.", "GaAs": {"valence": -0.58, "conduction": 0.91}}}, "binding_energy_eV": {"against 2 free F atoms": {"with both in charge 0": {"HSE06": 9.69, "HISS": 10.12, "r²SCAN": 10.36}, "at the valence edge": {"HSE06": 7.1, "HISS": 7.15, "r²SCAN": 8.16}, "at mid-gap": {"HSE06": 8.35, "HISS": 8.77, "r²SCAN": 9.01}, "at the conduction edge": {"HSE06": 9.6, "HISS": 10.12, "r²SCAN": 9.87}}}, "reaction_energy_at_mid-gap_eV": {"exchanging atoms with F₂ molecules": {"HSE06": -6.8, "HISS": -7.48, "r²SCAN": -7.3}, "from 2 HF, giving off H₂": {"HSE06": -0.99, "HISS": -1.4, "r²SCAN": -1.67}}, "effect on the gap of GaAs": {"bare, it has the charge +2 across the gap, as a fixed charge or an ionised donor; with the passivant, it is neutral across the gap": ["HSE06", "r²SCAN"], "bare, it has a deep level in the gap; with the passivant, it is neutral across the gap": ["HISS"]}, "lowest_held_charges_as_the_Fermi_level_rises_through_that_gap": {"bare": {"HSE06": ["+2"], "HISS": ["+2", "0"], "TASK": ["+2", "0"], "r²SCAN": ["+2"]}, "passivated": {"HSE06": ["0"], "HISS": ["0"], "r²SCAN": ["0"]}}, "charge_transition_levels_eV": {"bare": {"+2/0": {"r²SCAN": 1.1}, "+1/0, which are never the lowest together in HSE06": {"r²SCAN": 0.85}, "0/−1, which are never the lowest together in HSE06": {"r²SCAN": 1.64}, "0/−2": {"r²SCAN": 1.42}, "−1/−2, which are never the lowest together in HSE06": {"HSE06": 1.46, "HISS": 1.68, "TASK": 1.53, "r²SCAN": 1.2}}, "passivated": "No deep level was found."}, "agreement_of_the_functionals": {"spread_of_the_binding_energy_at_mid-gap": "0.66 eV, or 8% of HSE06's binding energy", "all_give_the_reaction_with_the_elements_one_sign": true, "all_give_one_effect_on_the_gap": false}, "bare_at_mid-gap_in_HSE06": [{"charge": "+2", "net_spin_moment_mu_B": 0, "atoms": [{"atom": "Al172", "bonds_angstrom": {"O109": 1.733, "O206": 1.77, "O116": 1.808, "O234": 1.813}, "bond_angles_degrees": [94.8, 97.4, 109.2, 110.2, 119.2, 121.6], "iao_charge": 1.36, "iao_charge_in_the_clean_stack": 1.33}, {"atom": "Ga99", "bonds_angstrom": {"O111": 1.879, "O114": 1.961, "As89": 2.454, "As96": 2.579}, "bond_angles_degrees": [78.7, 98.1, 105.8, 110.4, 128.9, 139.7], "iao_charge": 0.69, "iao_charge_in_the_clean_stack": 0.68}, {"atom": "Ga100", "bonds_angstrom": {"O112": 1.888, "O113": 1.927, "O222": 1.959, "As91": 2.422}, "bond_angles_degrees": [81.1, 81.3, 92.2, 103.1, 130.3, 147.4], "iao_charge": 0.83, "iao_charge_in_the_clean_stack": 0.82}, {"atom": "As92", "bonds_angstrom": {"Ga103": 2.381, "Ga87": 2.424, "Ga84": 2.433}, "bond_angles_degrees": [97.5, 100.9, 106.0], "iao_charge": -0.19, "iao_charge_in_the_clean_stack": -0.12}, {"atom": "O112", "bonds_angstrom": {"Al201": 1.801, "Ga100": 1.888, "Al175": 1.935}, "bond_angles_degrees": [92.0, 92.9, 94.5], "iao_charge": -0.87, "iao_charge_in_the_clean_stack": -0.86}, {"atom": "Al137", "bonds_angstrom": {"O211": 1.746, "O106": 1.784, "O251": 1.798, "O179": 1.799}, "bond_angles_degrees": [93.9, 98.2, 105.9, 109.1, 115.1, 128.5], "iao_charge": 1.35, "iao_charge_in_the_clean_stack": 1.29}, {"atom": "O113", "bonds_angstrom": {"Al175": 1.751, "Ga101": 1.85, "Ga100": 1.927}, "bond_angles_degrees": [97.7, 125.4, 131.0], "iao_charge": -0.8, "iao_charge_in_the_clean_stack": -0.85}, {"atom": "Al201", "bonds_angstrom": {"O222": 1.786, "O112": 1.801, "O227": 1.802, "O234": 1.879, "O237": 1.99}, "iao_charge": 1.33, "iao_charge_in_the_clean_stack": 1.27}], "distances_across_the_defect_angstrom": {"Al172–Ga100": 4.2, "Al172–Ga99": 5.22, "Ga99–Ga100": 6.2}, "new_bonds_angstrom": {"Ga99–O114": 1.96, "Ga100–O113": 1.93, "O112–Al175": 1.94, "O140–Al203": 2.14, "Al159–O164": 2.01, "Al159–O256": 1.85, "O168–Al170": 1.87, "O168–Al215": 1.94, "O171–Al185": 2.03, "Al172–O206": 1.77, "Al175–O251": 1.84, "O189–Al226": 1.83, "Al200–O233": 2.21, "Al201–O234": 1.88}, "broken_bonds_angstrom": {"As92–Ga100": 3.12, "O112–Al137": 2.84, "O113–Al201": 3.43, "O114–Al200": 3.72, "Al141–O214": 2.63, "Al159–O234": 3.68, "O160–Al217": 2.84, "O168–Al192": 3.2, "Al175–O233": 3.23, "Al180–O208": 2.59, "Al181–O211": 2.55, "O189–Al240": 3.37, "Al201–O251": 3.41, "O206–Al215": 3.01}, "largest_move_of_a_host_atom_angstrom": {"within 5 Å": 1.56, "beyond": 1.92}, "included_correction_for_periodic_images_eV": 0.16}], "passivated_in_HSE06": [{"charge": "0", "net_spin_moment_mu_B": 0, "atoms": [{"atom": "F258", "bonds_angstrom": {"Al172": 1.763}, "iao_charge": -0.52}, {"atom": "F259", "bonds_angstrom": {"Al192": 1.712}, "iao_charge": -0.53}, {"atom": "Al172", "bonds_angstrom": {"F258": 1.763, "O109": 1.78, "O234": 1.833, "O116": 1.919, "O222": 1.994}, "iao_charge": 1.36, "iao_charge_in_the_clean_stack": 1.33}, {"atom": "Ga99", "bonds_angstrom": {"O111": 1.836, "As96": 2.432, "As89": 2.477}, "bond_angles_degrees": [113.9, 115.6, 126.3], "iao_charge": 0.67, "iao_charge_in_the_clean_stack": 0.68}, {"atom": "Ga100", "bonds_angstrom": {"O112": 1.768, "As92": 2.377, "As91": 2.459}, "bond_angles_degrees": [106.3, 109.6, 143.2], "iao_charge": 0.66, "iao_charge_in_the_clean_stack": 0.82}, {"atom": "O222", "bonds_angstrom": {"Al201": 1.746, "Al215": 1.781, "Al172": 1.994}, "bond_angles_degrees": [92.5, 128.8, 138.8], "iao_charge": -0.91, "iao_charge_in_the_clean_stack": -0.87}, {"atom": "O110", "bonds_angstrom": {"Al181": 1.717, "Ga98": 1.784}, "bond_angles_degrees": [140.6], "iao_charge": -0.88, "iao_charge_in_the_clean_stack": -0.82}, {"atom": "Al192", "bonds_angstrom": {"F259": 1.712, "O111": 1.835, "O189": 1.843, "O135": 1.87, "O168": 1.881}, "iao_charge": 1.32, "iao_charge_in_the_clean_stack": 1.28}], "distances_across_the_defect_angstrom": {"Al172–Ga99": 3.67, "Al172–Ga100": 3.7, "Ga99–Ga100": 4.36}, "new_bonds_angstrom": {"Al147–O211": 2.2, "Al172–O222": 1.99, "Al172–F258": 1.76, "Al192–F259": 1.71, "O234–Al246": 2.06}, "broken_bonds_angstrom": {"Ga100–O222": 3.18, "O110–Al192": 3.99, "O112–Al137": 2.7, "O113–Al201": 2.71, "Al181–O211": 2.92, "Al192–O255": 2.76, "Al201–O251": 2.88}, "largest_move_of_a_host_atom_angstrom": {"within 5 Å": 1.63, "beyond": 0.42}, "included_correction_for_periodic_images_eV": -0.01, "near_atoms_angstrom": {"F258": [-0.49, 1.16, -0.27], "Ga99": [-1.35, -0.85, -0.98], "O135": [0.61, -0.1, 2.2], "O111": [-1.7, -1.35, 0.75], "F259": [0.8, -2.21, 0.59], "Al192": [-0.27, -1.71, 1.83], "Al172": [-1.24, 2.4, 0.72], "Ga100": [1.9, 2.06, -1.2], "As89": [0.21, -2.32, -2.22], "O112": [2.66, 1.9, 0.39], "O234": [-1.46, 1.88, 2.47], "O116": [-3.03, 1.7, 0.6], "O222": [0.44, 3.27, 1.35], "As96": [-2.77, 0.51, -2.42], "O189": [-1.0, -1.38, 3.49], "Al201": [2.08, 2.82, 1.74], "H115": [3.78, -1.38, -0.01], "As92": [3.06, 0.57, -2.65], "O168": [-1.06, -3.4, 2.07], "O255": [2.23, -2.08, 2.94], "As91": [0.34, 3.43, -2.51], "Ga98": [1.46, -4.0, -0.6], "O109": [-1.56, 4.06, 0.17], "O110": [2.91, -3.64, 0.38], "Al181": [3.34, -3.12, 1.96], "Al215": [-0.32, 4.88, 1.39]}}], "higher_forms_with_the_passivant": {"charge 0": {"HSE06": [{"eV_higher": 0.23, "net_spin_moment_mu_B": 0, "new_bonds_angstrom": {"Ga99–F259": 2.01, "Ga100–F259": 1.93, "Al172–F258": 1.67}, "broken_bonds_angstrom": {"Ga100–O222": 3.15, "Al201–O251": 2.5}}], "r²SCAN": [{"eV_higher": 0.18, "net_spin_moment_mu_B": 0, "new_bonds_angstrom": {"Ga99–F259": 2.02, "Ga100–F259": 1.94, "Al172–F258": 1.68}, "broken_bonds_angstrom": {"Ga100–O222": 3.15, "Al201–O251": 2.5}}, {"eV_higher": 0.21, "net_spin_moment_mu_B": 0, "new_bonds_angstrom": {"Ga99–F258": 1.95, "Ga100–F258": 1.97, "O140–Al203": 2.2, "Al172–O206": 1.91, "Al172–F259": 1.85, "O234–Al246": 2.16, "Al254–F259": 1.99}, "broken_bonds_angstrom": {"O206–Al215": 2.74}}, {"eV_higher": 0.26, "net_spin_moment_mu_B": 0, "new_bonds_angstrom": {"Ga99–F259": 2.1, "Al172–O222": 1.97, "Al172–F258": 1.74, "O189–Al226": 1.95, "Al192–F259": 1.81, "O234–Al246": 1.99}, "broken_bonds_angstrom": {"Ga100–O222": 3.18, "O112–Al137": 2.9, "O113–Al201": 2.88, "Al181–O211": 2.86, "O189–Al192": 2.93, "Al192–O255": 2.94, "Al201–O251": 2.97}}, {"eV_higher": 0.3, "net_spin_moment_mu_B": 0, "new_bonds_angstrom": {"Al172–F258": 1.79, "Al172–F259": 1.82}}, {"eV_higher": 0.41, "net_spin_moment_mu_B": 0, "new_bonds_angstrom": {"Ga99–F259": 2.03, "Ga100–F259": 1.94, "Al172–O222": 1.83, "Al172–F258": 1.67}, "broken_bonds_angstrom": {"Ga100–O222": 3.3, "O116–Al172": 2.74}}]}}, "run_times": ["r²SCAN relaxation in our DFT code (257 atoms): 99 s on 16 vCPUs (AMD EPYC).", "search of the defect's forms with the learned potential PET-MAD, 6 runs (256 to 258 atoms): 297 to 589 s each on 16 vCPUs (AMD EPYC, Intel Xeon).", "r²SCAN single point with a search for lower states in our DFT code (257 atoms): 109 s on 32 vCPUs (AMD EPYC).", "r²SCAN rough single points on the proposed forms in our DFT code, 21 runs (256 to 258 atoms): 111 to 266 s each on 16 vCPUs (AMD EPYC, AMD EPYC 9755, Intel Xeon, Intel Xeon 6975P-C).", "r²SCAN relaxation in our DFT code, 74 runs (256 to 258 atoms): 12 to 38 s each on one H100.", "relaxations with a learned potential, and not DFT, 14 runs (256 to 258 atoms): 5 to 21 s each on one shared H100.", "r²SCAN single point with a search for lower states in our DFT code, 10 runs (256 to 258 atoms): 15 to 21 s each on one H100.", "HSE06 relaxation in our DFT code (257 atoms): 25 s on one H200.", "HSE06 single point with a search for lower states in our DFT code (257 atoms): 46 s on one H200.", "HSE06 relaxation in our DFT code, 11 runs (256 to 258 atoms): 18 to 51 s each on one H100.", "HSE06 single point with a search for lower states in our DFT code, 7 runs (256 to 258 atoms): 48 to 68 s each on one H100.", "HISS single point with a search for lower states in our DFT code, 6 runs (256 to 258 atoms): 62 to 86 s each on one H100.", "HISS single point with a search for lower states in our DFT code (257 atoms): 120 s on one H200.", "TASK single point with a search for lower states in our DFT code, 5 runs (256 atoms): 15 to 21 s each on one H100.", "TASK single point with a search for lower states in our DFT code (257 atoms): 106 s on 32 vCPUs (AMD EPYC)."]}